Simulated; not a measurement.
{"formula": "CdSnAsP", "space_group": "Cc", "property": "lattice thermal conductivity", "of": {"temperature_K": 600}, "method": {"name": "the phonons' Boltzmann equation with three-phonon, four-phonon and isotope scattering, and wave-like tunnelling between branches, on forces from r²SCAN+rVV10", "program": "The DFT code, phono3py 4.13 and FourPhonon 1.3, with our own scripts for the force constants", "known_error": "In our test of r²SCAN near 300 K on 44 crystals that are bonded in three dimensions, it lay typically 13% above single crystals' measured values and 50% above polycrystals', and one in ten was off by a factor of 2."}, "notes": ["As and P are ordered here on sites with like surroundings, over which a real sample may mix them at random. The conductivity is the ordered model's. Scattering by disorder is left out, so the disordered alloy's may be several times lower, above all where it mixes unlike masses.", "The conductivity is a mean over directions, for the perfect lattice as it is at 0 K, whether or not that survives to this temperature.", "The force constants were fitted to the forces in 178 randomly displaced supercells, with Born charges found by perturbation theory with r²SCAN.", "The strongest bonds set the cubic forces' share, which says little of a loosely held atom.", "The carriers' medians are weighted by the heat that each mode carries, and that of the free path needn't be the product of the other two. These medians follow whichever modes still carry the heat, so more scattering can raise them.", "Branches are counted from the lowest at each wavevector.", "The phonons' mesh has 1,458 wavevectors, and a listed mode's share of the heat is that of all its equivalent wavevectors together. The modes nearest Γ also stand for the longer waves that the mesh misses, so their shares, and those of the lowest frequencies, depend on the mesh. The four-phonon rates are sampled at random, so the lifetime and share of a mode that is scattered mostly that way can be far off.", "Tunnelling between branches is in the conductivity, and is left out of the shares of the heat and of the medians.", "The grains' walls are taken to scatter every phonon. The values by axis within one grain have the bulk crystal's tunnelling.", "Wavevectors q are in the reciprocal axes of the conventional cell. After ≡ comes the shortest equivalent one.", "The values leave out spin–orbit coupling."], "caution": "The crystal's structure or ground state is in some doubt; see the notes after the results.", "structure": {"cell": {"a": 8.501, "b": 8.502, "c": 7.228, "beta": 125.65}, "sites": [["Cd", "4a", 0, 0.1354, 0], ["Sn", "4a", 0.0113, 0.3777, 0.5008], ["As", "4a", 0.1341, 0.1243, 0.7497], ["P", "4a", 0.1296, 0.3808, 0.2514]], "relaxed_in": "r²SCAN+rVV10", "starting_structure": "a calculated one from the Open Quantum Materials Database"}, "values": {"conductivity_W_per_m_K": 4.4, "conductivity_by_axis_W_per_m_K": {"a": 4.2, "b": 4.2, "c": 4.5}, "principal_conductivities_W_per_m_K": [4.2, 4.2, 4.8], "isotopically_pure_conductivity_W_per_m_K": 4.4, "conductivity_in_100_nm_grains_W_per_m_K": 2.1, "conductivity_by_axis_within_one_100_nm_grain_W_per_m_K": {"a": 2.1, "b": 2.1, "c": 2.1}, "frequency_below_which_heat_is_carried_in_100_nm_grains_cm-1": {"50%": 41, "90%": 107}, "percent_of_heat_by_the_lowest_three_branches_in_100_nm_grains": 62, "lattice_thermal_diffusivity_mm2_per_s": 2.9, "isochoric_heat_capacity_MJ_per_m3_K": 1.53, "heat_carriers": {"median_free_path_nm": 140, "median_speed_km_per_s": 2.2, "median_lifetime_ps": 60, "percent_of_heat_capacity_that_carries_half_the_heat": 0.44}, "frequency_below_which_heat_is_carried_cm-1": {"50%": 30, "90%": 78}, "percent_of_heat_by_frequency_cm-1": {"0 to 20": 22, "20 to 40": 50, "40 to 60": 12, "60 to 80": 6, "80 to 100": 3, "100 to 120": 4, "over 120": 3}, "percent_of_heat_by_branch": {"1": 29, "2": 30, "3": 23, "4": 1, "5": 2, "6": 2, "7 to 24": 13}, "modes_that_carry_the_most_heat": [{"branch": 3, "at": "q = (1/9, 1/9, 0)", "equivalent_wavevectors": 4, "frequency_cm-1": 30, "speed_km_per_s": 4.2, "lifetime_ps": 94, "percent_of_heat": 3.3}, {"branch": 3, "at": "q = (1/9, 0, 0)", "equivalent_wavevectors": 2, "frequency_cm-1": 25, "speed_km_per_s": 4.6, "lifetime_ps": 120, "percent_of_heat": 3.0}, {"branch": 3, "at": "q = (0, 1/9, 0)", "equivalent_wavevectors": 2, "frequency_cm-1": 19, "speed_km_per_s": 4.4, "lifetime_ps": 150, "percent_of_heat": 2.8}, {"branch": 3, "at": "q = (1/9, 1/9, −1/9)", "equivalent_wavevectors": 4, "frequency_cm-1": 30, "speed_km_per_s": 4.2, "lifetime_ps": 73, "percent_of_heat": 2.5}, {"branch": 3, "at": "q = (1/9, 0, −1/9)", "equivalent_wavevectors": 2, "frequency_cm-1": 25, "speed_km_per_s": 4.6, "lifetime_ps": 92, "percent_of_heat": 2.4}, {"branch": 3, "at": "q = (0, 0, 1/9)", "equivalent_wavevectors": 2, "frequency_cm-1": 25, "speed_km_per_s": 3.9, "lifetime_ps": 110, "percent_of_heat": 2.1}, {"branch": 1, "at": "q = (1/9, 1/9, −1/9)", "equivalent_wavevectors": 4, "frequency_cm-1": 14, "speed_km_per_s": 2.5, "lifetime_ps": 160, "percent_of_heat": 2.0}, {"branch": 1, "at": "q = (1/9, 1/9, 0)", "equivalent_wavevectors": 4, "frequency_cm-1": 14, "speed_km_per_s": 2.5, "lifetime_ps": 150, "percent_of_heat": 1.8}], "heat_capacity_weighted_anharmonic_linewidth_percent_of_frequency": 2.8, "cubic_forces_at_classical_thermal_displacements_percent_of_harmonic": 25, "four_phonon_percent_of_heat_carrying_phonons_scattering": 28, "tunnelling_percent_of_conductivity": 2}, "ground_state": {"method": "r²SCAN+rVV10", "program": "dft", "energy_above_hull_meV_per_atom": 2, "magnetic_order": "none"}, "notes_on_the_results": {"notes": ["The direction of the lowest principal value lies along b.", "The conductivity would be 46% higher without four-phonon scattering, and 1% lower in the relaxation-time approximation.", "Our own correction for the longest sound waves, which phono3py's mesh samples poorly, gives 15% of the conductivity.", "Tunnelling isn't calculated again for the mean values without four-phonon scattering, with one isotope of each element and in grains, but is held at 0.09 W/(m K).", "By the fitted force constants, the lowest optical mode at Γ is 49 cm⁻¹, moving the atoms mostly along a, with 62% of its kinetic energy on Cd, 19% on As and 13% on Sn; and the lowest mode of the waves that double the cell, at the zone-boundary point q = (1, 0, 0) ≡ (0, 1, 0), is 40 cm⁻¹, with 60% of its kinetic energy on Cd, 26% on As and 11% on Sn.", "A separate calculation of its harmonic spectrum, by frozen waves, found no imaginary mode at its own wavevectors.", "The remaining notes are on the crystal's structure and ground state.", "In r²SCAN+rVV10, a gap as narrow as this crystal's is often half the real one, or less."]}, "run_times": {"this_property": ["Drawing of randomly displaced supercells: 1 s on 4 vCPUs (Intel Xeon).", "r²SCAN+rVV10 single point, 182 runs: from 13 s (32 atoms, 16 k-points) to 75 s (40 atoms, 60 k-points) on 16 vCPUs (AMD EPYC), summing to 84 min.", "r²SCAN DFPT permittivity and Born charges with their ground state (8 atoms, 180 k-points, further k-points of its own for the field's response): 2.5 min on 16 vCPUs (AMD EPYC).", "phono3py and FourPhonon, phonon Boltzmann transport with three-phonon scattering and randomly sampled four-phonon processes, after a fit of force constants to given forces (8 atoms, 1,458 three-phonon q-points): 5.3 min on 16 vCPUs (AMD EPYC).", "Together these used 24 vCPU-hours."]}}